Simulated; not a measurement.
{"formula": "LiSrRu2O8", "space_group": "C2/m", "property": "orbital make-up of the electronic states", "method": {"name": "r²SCAN, with Löwdin's projections of the states", "program": "our DFT code", "known_error": "In our tests on 61 crystals, our DFT code and VASP agreed within 0.05 eV on a centre and 1 point on a share nine times in ten, but another choice of orbitals often changes a share by 10 to 60% of itself, and typically moves a centre by 0.1 eV, or by 0.3 for an early metal's d and 0.7 for a metal's p."}, "notes": ["Our DFT code projects the states on free atoms' orbitals, made orthogonal by Löwdin's method, and our own script averages over energy, so counts and shares are approximate.", "A shell's centre is the mean energy of the middle 80% of its filled states, over all its element's atoms, and its marks are the means around their 10% and 90% points. Its count includes its share of the bonds, so a formally empty shell has one too.", "What a shell has below the lowest energy that is counted, as in the 2s bands of N, O and F, is left out, so its count can be short.", "Energies are from the Fermi level, and states are counted down to −12 eV. A shell may have gaps between its marks, so its centre is a mean and needn't be a level. Weight in a distant band can pull a mark far out, and the centre too.", "Densities of states are of both spins, and are converged to about 5%, except beside narrow peaks and in dips. Those at the Fermi level are averaged over about 0.1 eV, so beside a steep edge they take in its tail.", "The rest of the states lies in shells that aren't named, such as most elements' outer s, or in no orbital, as between the atoms. Most metals' empty p shells aren't projected on, so their neighbours' counts and shares take in part of that weight.", "The empty d shell of Sr is projected on for the shares, and not for the counts.", "The d shell of Sr is wide enough to take in part of the neighbours' states, so its weight at the Fermi level can be too high.", "The remaining notes are on the crystal's structure and ground state.", "Without a U, r²SCAN can turn an insulating oxide or halide with moments into a metal.", "r²SCAN can give a metal moments that are too large, or that the real one lacks, and can choose the wrong order."], "caution": "The crystal's structure or ground state is in some doubt; see the notes after the results.", "values": {"filled_shells": {"Ru 4d": {"electrons_per_atom": 5.3, "centre_eV": -6.48, "lower_mark_eV": -7.3, "upper_mark_eV": -2.4}, "O 2p": {"electrons_per_atom": 4.8, "centre_eV": -4.15, "lower_mark_eV": -6.9, "upper_mark_eV": -2.3}}, "states_at_the_fermi_level_per_eV_per_atom": 0.32, "mean_states_per_eV_per_atom_in_ranges_from_the_fermi_level": {"−1.5 to 0 eV": 0.17, "−0.3 to 0 eV": 0.47, "0 to 0.3 eV": 0.27, "0 to 1.5 eV": 0.28}, "shares_at_the_fermi_level_percent": {"O 2p": 58, "Ru 4d": 38, "Sr 4d": 1, "the rest": 3}, "states_at_the_fermi_level_per_eV_per_atom_of_its_element": {"Sr 4d": 0.045, "Ru 4d": 0.72, "O 2p": 0.28}}, "structure": {"cell": {"a": 8.332, "b": 5.833, "c": 7.346, "beta": 94.36}, "sites": [["Li", "2a", 0, 0, 0], ["Sr", "2c", 0, 0, 0.5], ["Ru", "4i", 0.3778, 0, 0.2206], ["O", "4i", 0.2429, 0, 0.0325], ["O", "4i", 0.2976, 0, 0.4351], ["O", "8j", 0.0072, 0.2478, 0.7833]], "relaxed_in": "r²SCAN", "starting_structure": "a calculated one from the Alexandria database"}, "ground_state": {"method": "r²SCAN", "program": "our DFT code", "energy_above_hull_meV_per_atom": 96, "magnetic_order": "ferromagnetic", "kind_of_order_is_decided_in_this_method": false}, "notes_on_the_results": {"notes": ["Within 1.5 eV of the Fermi level the density of states, per eV and atom and averaged over about 0.1 eV, is highest (0.83) at +1.05 eV. It stays above half of that from +0.88 to +1.23 eV. Unaveraged, it is under 0.002, as in a gap or a very light band, from about −2.13 to −0.63 eV.", "The remaining notes are on the crystal's structure and ground state.", "The magnetic order is undecided, since the lowest states are too close to rank with confidence.", "The ground state leaves out spin–orbit coupling, which is strong on Ru, and can change or remove the moments, and with them the order and any gap."]}, "run_times": {"this_property": ["Our DFT code, r²SCAN single point with density of states, 2 runs (12 atoms, 320 k-points, 1,764-point k-mesh for the density of states, spin-polarised): 35 to 37 s each on 16 vCPUs (AMD EPYC).", "Of these, the runs added for the analysis of the shells (methods run: r²SCAN) used 9.3 vCPU-minutes.", "Of these, the runs added for the analysis of the Fermi level (methods run: r²SCAN) used 9.9 vCPU-minutes.", "A calculation may also rest on runs that weren't added for it."]}}